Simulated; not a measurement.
{"formula": "CaCoOS", "space_group": "P6_3mc", "property": "infrared spectrum", "method": {"name": "r²SCAN, from the harmonic vibrations at Γ and the Born charges, with those charges from Berry phases, and with the electronic permittivity in HSE06", "program": "dft", "known_error": "In our tests of r²SCAN on 200 measured infrared and Raman lines of 41 crystals, half of the frequencies were within 1.6% and nine in ten within 7%, soft ones worst, but no intensity was compared with a measurement; none of those tests was on a magnet."}, "notes": ["In our tests HSE06's electronic permittivity was 5% below the measured one in MnO, and 7 to 25% below PBEsol+U's in four oxides.", "By symmetry, the optical modes are 4E2, seen in Raman spectra alone; 3A1 + 3E1, seen in both Raman and infrared spectra; and 4B1, seen in neither.", "Only a few kinds of bond are examined in naming a mode's motion, so it may also stretch others.", "The magnetic order has less symmetry than the atoms, and the modes are averaged over its domains, so any splitting that it causes is left out.", "The lines are at their harmonic, transverse frequencies. Stability away from Γ wasn't calculated. Intensities are areas, averaged over directions and for a mole of the formula as it's written. A relative one has the largest as 100, and is null where symmetry forbids the line. Brackets give the direction of the field that is absorbed. Only the main shares of the kinetic energy are given.", "The remaining notes are on the crystal's structure and ground state.", "r²SCAN can choose the wrong magnetic order, or give one to a crystal that really has none."], "caution": "Some of these results are doubtful; see the notes after them.", "values": {"infrared_active_lines": 6, "strongest_line_cm-1": 372, "its_intensity_km_per_mol": 694, "total_intensity_km_per_mol": 1839, "highest_polar_longitudinal_frequency_cm-1": 658, "lines": [{"frequency_cm-1": 80, "symmetry": "E2", "relative_intensity": null, "raman_active": true, "kinetic_energy": "Co 61%, S 28%", "motion": "shifts CoO groups"}, {"frequency_cm-1": 102, "symmetry": "E2", "relative_intensity": null, "raman_active": true, "kinetic_energy": "Ca 69%, O 20%"}, {"frequency_cm-1": 129, "symmetry": "E1 (⊥ c)", "relative_intensity": 6, "raman_active": true, "kinetic_energy": "Ca 50%, Co 26%"}, {"frequency_cm-1": 132, "symmetry": "B1", "relative_intensity": null, "raman_active": false, "kinetic_energy": "Co 62%, Ca 15%", "motion": "shifts CoO groups"}, {"frequency_cm-1": 182, "symmetry": "B1", "relative_intensity": null, "raman_active": false, "kinetic_energy": "Ca 54%, S 43%"}, {"frequency_cm-1": 198, "symmetry": "A1 (∥ c)", "relative_intensity": 40, "raman_active": true, "kinetic_energy": "Ca 69%, S 22%"}, {"frequency_cm-1": 268, "symmetry": "A1 (∥ c)", "relative_intensity": 0, "raman_active": true, "kinetic_energy": "S 55%, Co 38%"}, {"frequency_cm-1": 301, "symmetry": "B1", "relative_intensity": null, "raman_active": false, "kinetic_energy": "S 47%, Ca 28%, Co 23%"}, {"frequency_cm-1": 312, "symmetry": "E2", "relative_intensity": null, "raman_active": true, "kinetic_energy": "S 66%, Co 33%", "motion": "stretches Co–S"}, {"frequency_cm-1": 312, "symmetry": "E1 (⊥ c)", "relative_intensity": 36, "raman_active": true, "kinetic_energy": "S 66%, Co 34%", "motion": "stretches Co–S"}, {"frequency_cm-1": 372, "symmetry": "E1 (⊥ c)", "relative_intensity": 100, "raman_active": true, "kinetic_energy": "O 77%, Ca 23%", "motion": "turns CoO groups"}, {"frequency_cm-1": 374, "symmetry": "E2", "relative_intensity": null, "raman_active": true, "kinetic_energy": "O 76%, Ca 23%", "motion": "turns CoO groups"}, {"frequency_cm-1": 561, "symmetry": "A1 (∥ c)", "relative_intensity": 83, "raman_active": true, "kinetic_energy": "O 84%, Co 15%", "motion": "stretches Co–O"}, {"frequency_cm-1": 645, "symmetry": "B1", "relative_intensity": null, "raman_active": false, "kinetic_energy": "O 85%", "motion": "stretches Co–O"}]}, "structure": {"cell": {"a": 3.744, "c": 10.954}, "sites": [["Ca", "2b", "1/3", "2/3", 0], ["Co", "2a", 0, 0, 0.2341], ["O", "2a", 0, 0, 0.0641], ["S", "2b", "1/3", "2/3", 0.307]], "relaxed_in": "r²SCAN", "starting_structure": "a calculated one from the Open Quantum Materials Database"}, "ground_state": {"method": "r²SCAN", "program": "dft", "energy_above_hull_meV_per_atom": 0, "magnetic_order": "antiferromagnetic"}, "notes_on_the_results": {"notes": ["The second strongest line, at 561 cm⁻¹, is 83% as strong as the strongest, so a small error could make them change places.", "The Born charges, as means over directions and each element's atoms, are 2.61 for Ca, 1.31 for Co, −2.26 for O and −1.67 for S. A line's dipole needn't follow from the mean Born charges, since their principal values run from −3.07 to −1.85 for O and from −1.87 to −1.26 for S.", "The remaining notes are on the crystal's structure and ground state.", "A non-collinear magnetic order, of which none was calculated, is likely to be lower.", "Without a U, the gap in r²SCAN of a compound with moments on an open d shell can be several times too narrow."]}, "run_times": {"this_property": ["r²SCAN finite-difference Γ-point phonons with their ground state (32 atoms, 48 k-points, spin-polarised): 14 min on 16 vCPUs (AMD EPYC).", "r²SCAN single point with Berry-phase polarisation, 25 runs (32 atoms, 120 k-points, spin-polarised): 45 s to 2.8 min each on 16 vCPUs (AMD EPYC), summing to 60 min.", "HSE06 single point (32 atoms, 18 k-points, spin-polarised): 2.0 min on 16 vCPUs (AMD EPYC).", "HSE06 DFPT permittivity and Born charges with their ground state (32 atoms, 18 k-points, further k-points of its own for the field's response, spin-polarised): 13 min on 32 vCPUs (AMD EPYC).", "Together these used 27 vCPU-hours."]}}